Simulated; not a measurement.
{"series": "Permittivity and gap: rutile TiO₂ with 1 Si for Ti in 8 formula units, as a (hkl) film clamped to the lattice of SnO₂", "what_changes": "the film's plane", "about": "These values are gathered from the members' own records, and the series may have further members that aren't given here. A pair of members is compared in the methods that have both. The methods disagree on it if two put it in opposite orders, each by more than any stated margin, and it's otherwise too close to tell if one is within that margin. Signs are counted likewise. A percentage is null where the mean size is within the margin. Agreement between methods doesn't show that they're right.", "quantities": [{"quantity": "1000 over the static permittivity normal to the film", "methods_and_checks": ["DFT in VASP at 0 K, in small ordered cells, from structures that the learned potential PET-MAD proposed. Each functional has its own relaxations. A ferroelectric cell's permittivity is that of one frozen domain. So a dopant or strain that makes it more polar can lower it here, and yet raise it at room temperature, by bringing the Curie point nearer. No such permittivity has a check against measurements. Of the checks against measurements that bear on such cells, r²SCAN+rVV10 passed 1 and missed 4, as the members' records say. It missed the check of changes with doping and alloying. A doped cell is one arrangement in one shape of cell, either of which can decide the sign of a change. Undoped rutile TiO₂ is much too soft here. Its permittivity in r²SCAN+rVV10 is about 270 along a and 440 along c, against a measured 90 and 167 at room temperature, and 115 and 251 at 4 K (Samara and Peercy). So it probably turns polar too readily with strain or dopants. In PBEsol even the stress-free crystal distorts, by its vibration at (½, ½, ¼), which the real one doesn't."], "members": [{"member": "(101)", "note": "By formal charges, its ions' shifts give a polarisation in µC/cm² of 4.9 in r²SCAN+rVV10, 4.3 in PBEsol and 4.2 in the LDA. Its own record lists a doubt.", "r²SCAN+rVV10": 18.4, "PBEsol": 19.4, "LDA": 17.9}, {"member": "(110)", "note": "By formal charges, its ions' shifts give a polarisation in µC/cm² of 12.4 in r²SCAN+rVV10, 14 in PBEsol and 13.6 in the LDA. Its own record lists a doubt.", "r²SCAN+rVV10": 27.3, "PBEsol": 28.0, "LDA": 28.7}], "agreement": {"margin": 0.4, "all methods": {"on_each_member's_sign": {"agree": 2, "disagree": 0}, "on_each_pair's_order": {"agree": 1, "disagree": 0}}, "PBEsol against r²SCAN+rVV10": {"on_each_member's_sign": {"agree": 2, "disagree": 0}, "on_each_pair's_order": {"agree": 1, "disagree": 0}, "mean_difference": 0.85, "mean_absolute_difference_as_percent_of_the_mean_size": 3.7, "mean_absolute_difference_in_changes_between_members_as_percent_of_their_mean_size": 3.4}, "LDA against r²SCAN+rVV10": {"on_each_member's_sign": {"agree": 2, "disagree": 0}, "on_each_pair's_order": {"agree": 1, "disagree": 0}, "mean_difference": 0.45, "mean_absolute_difference_as_percent_of_the_mean_size": 4.2, "mean_absolute_difference_in_changes_between_members_as_percent_of_their_mean_size": 21.3}}}, {"quantity": "1000 over the mean static permittivity", "methods_and_checks": ["DFT in VASP at 0 K, in small ordered cells, from structures that the learned potential PET-MAD proposed. Each functional has its own relaxations. A ferroelectric cell's permittivity is that of one frozen domain. So a dopant or strain that makes it more polar can lower it here, and yet raise it at room temperature, by bringing the Curie point nearer. No such permittivity has a check against measurements. Of the checks against measurements that bear on such cells, r²SCAN+rVV10 passed 1 and missed 4, as the members' records say. It missed the check of changes with doping and alloying. A doped cell is one arrangement in one shape of cell, either of which can decide the sign of a change. Undoped rutile TiO₂ is much too soft here. Its permittivity in r²SCAN+rVV10 is about 270 along a and 440 along c, against a measured 90 and 167 at room temperature, and 115 and 251 at 4 K (Samara and Peercy). So it probably turns polar too readily with strain or dopants. In PBEsol even the stress-free crystal distorts, by its vibration at (½, ½, ¼), which the real one doesn't."], "members": [{"member": "(101)", "note": "By formal charges, its ions' shifts give a polarisation in µC/cm² of 4.9 in r²SCAN+rVV10, 4.3 in PBEsol and 4.2 in the LDA. Its own record lists a doubt.", "r²SCAN+rVV10": 12.2, "PBEsol": 14.8, "LDA": 12.6}, {"member": "(110)", "note": "By formal charges, its ions' shifts give a polarisation in µC/cm² of 12.4 in r²SCAN+rVV10, 14 in PBEsol and 13.6 in the LDA. Its own record lists a doubt.", "r²SCAN+rVV10": 23.2, "PBEsol": 23.9, "LDA": 24.1}], "agreement": {"margin": 0.4, "all methods": {"on_each_member's_sign": {"agree": 2, "disagree": 0}, "on_each_pair's_order": {"agree": 1, "disagree": 0}}, "PBEsol against r²SCAN+rVV10": {"on_each_member's_sign": {"agree": 2, "disagree": 0}, "on_each_pair's_order": {"agree": 1, "disagree": 0}, "mean_difference": 1.65, "mean_absolute_difference_as_percent_of_the_mean_size": 9.3, "mean_absolute_difference_in_changes_between_members_as_percent_of_their_mean_size": 17.3}, "LDA against r²SCAN+rVV10": {"on_each_member's_sign": {"agree": 2, "disagree": 0}, "on_each_pair's_order": {"agree": 1, "disagree": 0}, "mean_difference": 0.65, "mean_absolute_difference_as_percent_of_the_mean_size": 3.7, "mean_absolute_difference_in_changes_between_members_as_percent_of_their_mean_size": 4.5}}}, {"quantity": "the permittivity between fields of ±1 MV/cm normal to the film", "methods_and_checks": ["DFT in VASP at 0 K, in small ordered cells, from structures that the learned potential PET-MAD proposed. Each functional has its own relaxations. Of the checks against measurements that bear on such cells, r²SCAN+rVV10 passed none and missed 1, as the members' records say. A doped cell is one arrangement in one shape of cell, either of which can decide the sign of a change."], "members": [{"member": "(101)", "note": "Its own record lists a doubt.", "r²SCAN+rVV10": 54.6, "PBEsol": 51.5, "LDA": 55.6}, {"member": "(110)", "note": "Its own record lists a doubt.", "r²SCAN+rVV10": 37.1, "PBEsol": 35.8, "LDA": 34.7}], "agreement": {"margin": 1.5, "all methods": {"on_each_member's_sign": {"agree": 2, "disagree": 0}, "on_each_pair's_order": {"agree": 1, "disagree": 0}}, "PBEsol against r²SCAN+rVV10": {"on_each_member's_sign": {"agree": 2, "disagree": 0}, "on_each_pair's_order": {"agree": 1, "disagree": 0}, "mean_difference": -2.2, "mean_absolute_difference_as_percent_of_the_mean_size": 4.8, "mean_absolute_difference_in_changes_between_members_as_percent_of_their_mean_size": 10.3}, "LDA against r²SCAN+rVV10": {"on_each_member's_sign": {"agree": 2, "disagree": 0}, "on_each_pair's_order": {"agree": 1, "disagree": 0}, "mean_difference": -0.7, "mean_absolute_difference_as_percent_of_the_mean_size": 3.7, "mean_absolute_difference_in_changes_between_members_as_percent_of_their_mean_size": 19.4}}}, {"quantity": "the gap, in eV", "methods_and_checks": ["DFT in VASP at 0 K, in small ordered cells, from structures that the learned potential PET-MAD proposed. Each functional has its own relaxations, but for the hybrids and any G₀W₀, which are on the r²SCAN+rVV10 structures. Of the checks against measurements that bear on such cells, HSE06 passed 1 and missed none, as the members' records say. A doped cell is one arrangement in one shape of cell, either of which can decide the sign of a change."], "members": [{"member": "(101)", "note": "Its own record lists a doubt.", "r²SCAN+rVV10": 2.53, "PBEsol": 2.25, "LDA": 2.13, "HSE06": 3.72, "dielectric-dependent hybrid": 3.61}, {"member": "(110)", "note": "Its own record lists a doubt.", "r²SCAN+rVV10": 2.67, "PBEsol": 2.36, "LDA": 2.32, "HSE06": 3.88, "dielectric-dependent hybrid": 3.83}], "agreement": {"margin": 0.02, "all methods": {"on_each_member's_sign": {"agree": 2, "disagree": 0}, "on_each_pair's_order": {"agree": 1, "disagree": 0}}, "PBEsol against r²SCAN+rVV10": {"on_each_member's_sign": {"agree": 2, "disagree": 0}, "on_each_pair's_order": {"agree": 1, "disagree": 0}, "mean_difference": -0.295, "mean_absolute_difference_as_percent_of_the_mean_size": 11.3, "mean_absolute_difference_in_changes_between_members_as_percent_of_their_mean_size": 21.4}, "LDA against r²SCAN+rVV10": {"on_each_member's_sign": {"agree": 2, "disagree": 0}, "on_each_pair's_order": {"agree": 1, "disagree": 0}, "mean_difference": -0.375, "mean_absolute_difference_as_percent_of_the_mean_size": 14.4, "mean_absolute_difference_in_changes_between_members_as_percent_of_their_mean_size": 35.7}, "HSE06 against r²SCAN+rVV10": {"on_each_member's_sign": {"agree": 2, "disagree": 0}, "on_each_pair's_order": {"agree": 1, "disagree": 0}, "mean_difference": 1.2, "mean_absolute_difference_as_percent_of_the_mean_size": 46.2, "mean_absolute_difference_in_changes_between_members_as_percent_of_their_mean_size": 14.3}, "dielectric-dependent hybrid against r²SCAN+rVV10": {"on_each_member's_sign": {"agree": 2, "disagree": 0}, "on_each_pair's_order": {"agree": 1, "disagree": 0}, "mean_difference": 1.12, "mean_absolute_difference_as_percent_of_the_mean_size": 43.1, "mean_absolute_difference_in_changes_between_members_as_percent_of_their_mean_size": 57.1}}}]}